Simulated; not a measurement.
{"compound": "Nb(acac)(OMe)4", "formula": "C9H19NbO6", "g_per_mol": 316.2, "ligands_with_charges_guessed_from_their_bond_lengths": {"acac": "CC(=O)C=C(C)[O-], bound by 2 O in the start", "OMe": "C[O-], bound by 1 O in the start"}, "crystal": "This packing is hypothetical. The start is the measured structure of Ta(acac)(OMe)4 (at 295 K, Werndrup and Kessler, 2001, doi:10.1039/b008526j; COD 7702500), with its Ta replaced by Nb. A real crystal of the compound, if there is one, may pack or join in another way, which would probably make it less volatile. As it's used here, it's in Pbca and is made of molecules, with 8 C9H19NbO6 in a primitive cell.", "method": "Plane-wave PAW DFT in VASP 6.6.1, at 520 eV, without spin–orbit coupling. rev-vdW-DF2 relaxed the crystal, with its cell and in its starting symmetry unless a mode at Γ proved clearly unstable, and the free molecule. r²SCAN-D4, r²SCAN+rVV10 and, in all but the dearest crystals, PBE0-D4 are single points on those structures. The compound is taken to stay this crystal and to evaporate whole: melting, other crystal forms, the loss of a ligand and decomposition weren't calculated, so a value doesn't show that it can be sublimed. Each molecule is in a cube that keeps it over 9 Å from its images, with a dipole correction. The crystal's k-mesh is 2×1×1 for its energies, in a primitive cell of 7.3×14.2×23.9 Å, and repeats over at least 10.5 Å for its relaxation. PBE0's exact exchange is cut off at 7 Å in both phases. No larger or smaller molecule was tried in the vapour. Its vibrations weren't calculated, so it has no vapour pressure, and the crystal's stability is untested.", "known_errors": ["In a check against measurements, rev-vdW-DF2 met our marks for enthalpies and temperatures, but missed our mark for changes between like compounds. They're mostly halides, carbonyls, cyclopentadienyls and β-diketonates, with no amide or alkoxide. Some vibrations, single points and gases' shapes were redone after its first scores.", "On 69 measured crystals the enthalpy's mean error was 13% in rev-vdW-DF2, 13% in r²SCAN-D4, 19% in r²SCAN+rVV10 and 11% in PBE0-D4, with biases of +8%, +3%, +17% and +3%. Part of that is the measurements', as two of one compound differ by 13% on average, in the 39 that have several. In rev-vdW-DF2 the change between 92 like pairs was off by 14 kJ/mol (81% of its mean size), with the right sign in 40 of the 53 changes of 10 kJ/mol or more.", "On 29, the kelvins at which a measured pressure is reached were off by 8%, 12%, 8% and 12%, in that order of methods, and the pressures by a mean 1.0, 1.6, 1.0 and 1.7 powers of ten. For the 16 metal-organics, hypothetical packings included, log10 of the calculated pressure over the measured one averaged +1.2, +1.9, +0.1 and +2.4, and 9 M(acac)3's entropies of sublimation were 12 to 20% too high, which r²SCAN+rVV10's high enthalpies offset.", "Hypothetical packings were off by 24% in 25 enthalpies and 15% in 6 temperatures, in rev-vdW-DF2. The worst temperature, ZrBr4's, was off by -44%.", "A second DFT program, our DFT code, repeated 44 early crystals' static energies on the same structures. It differed by a mean 1.5% in r²SCAN+rVV10, but was always lower in rev-vdW-DF2: by 4 to 7% for compounds with carbon, and by up to 18% for halides.", "In small crystals, 680 eV (six tested) or finer grids (five) moved the static energies by 0.6% at most. Another 3 Å on the least vacuum and the mesh's least repeat (eleven) moved them by up to 0.3%, or 2% in SbI3. A larger cell for the vibrations moved six crystals' entropies by up to 1.6%, and their lowest optical modes by up to 7%, but in 39 whose first cell had forces of over 0.04 eV/Å it moved the entropy by up to 6%, and in 17 of those a low mode by 10 to 58%. ", "For a random 30 early molecules of over 35 atoms, a longer search of the gas's shapes, from another seed, gained at most 0.6 kJ/mol (0.3% of the static energy). "], "spin": {"net_unpaired_electrons": "0", "about": "No other spin of the crystal's own molecule was calculated."}, "sublimation": [{"change": "Nb(acac)(OMe)4, crystal → Nb(acac)(OMe)4, gas", "static_energy_kJ_per_mol": {"rev-vdW-DF2": 124.7, "r²SCAN-D4": 117.0, "r²SCAN+rVV10": 135.7, "PBE0-D4": 107.8, "range": "27.9 kJ/mol, 23% of their mean size"}, "enthalpy_at_298_K_kJ_per_mol_guessed_as_2RT_less": {"rev-vdW-DF2": 119.7, "r²SCAN-D4": 112.0, "r²SCAN+rVV10": 130.7, "PBE0-D4": 102.9, "range": "27.8 kJ/mol, 24% of their mean size"}}], "parts_of_the_first_static_energy_kJ_per_mol": {"parting_the_rigid_molecules_in_rev-vdW-DF2": 130.9, "their_relaxing_in_the_gas_in_rev-vdW-DF2": -6.2, "the_D4_term_of_r²SCAN-D4": 61.3, "the_D4_term_of_PBE0-D4": 105.0}, "in_rev-vdW-DF2": {"mean_bonds_Å": {"relaxed_crystal": {"Nb–O": 1.992}, "gas": {"Nb–O": 1.995}}, "crystal": {"density_g_per_cm3": 1.685, "short_contacts_between_molecules_Å": {"C···H": 2.63, "H···H": 2.15, "O···H": 2.54, "Nb···C": 4.2}, "space_group": "Pbca", "hall_symbol": "-P 2ac 2ab", "cell_Å_and_degrees": [7.321, 14.222, 23.942, 90.0, 90.0, 90.0], "fractional_sites": "Nb 0.0375 0.3779 0.1174; O 0.2715 0.2900 0.1068; O 0.9496 0.2563 0.1626; O 0.1556 0.4700 0.0727; O 0.1501 0.4112 0.1873; O 0.9456 0.3078 0.0539; O 0.8083 0.4392 0.1301; C 0.1988 0.1491 0.1554; C 0.3154 0.2070 0.1240; C 0.0250 0.1763 0.1741; C 0.2231 0.4902 0.0190; C 0.2452 0.3688 0.2318; C 0.9438 0.2145 0.0342; C 0.6244 0.4326 0.1126; C 0.5055 0.1755 0.1098; C 0.9153 0.1117 0.2105; H 0.2473 0.0790 0.1666; H 0.1959 0.5644 0.0084; H 0.3719 0.4777 0.0176; H 0.1562 0.4452 0.9873; H 0.2842 0.4221 0.2631; H 0.3706 0.3339 0.2165; H 0.1599 0.3150 0.2526; H 0.8602 0.2096 0.9959; H 0.8863 0.1665 0.0660; H 0.0842 0.1907 0.0242; H 0.5740 0.5025 0.0996; H 0.5374 0.4076 0.1472; H 0.6114 0.3830 0.0773; H 0.5281 0.1829 0.0644; H 0.5313 0.1024 0.1221; H 0.6052 0.2222 0.1305; H 0.8686 0.1503 0.2478; H 0.9936 0.0496 0.2236; H 0.7918 0.0879 0.1882"}, "gas": {"Nb(acac)(OMe)4": {"search": "The learned potential OrbMol-v2 relaxed 32 shaken starts, with any groups turned, and no other isomer tried. DFT relaxed the shape that it has in the crystal's start, and the potential's lowest. The second ended lower, by 0.8 kJ/mol.", "ligand_atoms_at_bonding_distance": "Nb has 6 O", "dipole_D": 4.5, "structure_Å": "Nb -0.078 -0.591 0.567; O -1.277 0.519 -0.841; O 1.434 0.676 -0.306; O -1.628 -1.596 1.016; O -0.390 0.949 1.680; O 0.293 -1.686 -0.972; O 1.250 -1.277 1.743; C 0.261 1.986 -1.907; C -1.016 1.441 -1.695; C 1.414 1.586 -1.211; C -2.611 -2.301 0.292; C -0.484 2.347 1.619; C 0.583 -1.595 -2.340; C 2.214 -0.716 2.604; C -2.192 1.934 -2.496; C 2.741 2.235 -1.507; H 0.364 2.768 -2.658; H -3.321 -1.593 -0.172; H -2.140 -2.905 -0.504; H -3.164 -2.965 0.976; H -0.719 2.745 2.620; H -1.285 2.658 0.922; H 0.469 2.793 1.278; H 0.737 -2.606 -2.754; H 1.502 -1.004 -2.510; H -0.248 -1.114 -2.890; H 2.578 -1.489 3.300; H 1.773 0.118 3.181; H 3.068 -0.331 2.019; H -2.968 2.306 -1.810; H -2.633 1.090 -3.050; H -1.916 2.728 -3.201; H 3.464 1.462 -1.808; H 3.131 2.697 -0.586; H 2.669 2.996 -2.294"}}}, "run_times": ["r²SCAN single point on a molecule, to choose its spin, in VASP (35 atoms): 48 s on 16 vCPUs (Intel Xeon).", "rev-vdW-DF2 relaxation of a crystal and its cell in VASP (280 atoms): 6,210 s on 32 vCPUs (AMD EPYC).", "single points on a crystal, up to r²SCAN+rVV10, in VASP (280 atoms): 1,055 s on 32 vCPUs (AMD EPYC).", "single points on a crystal, up to PBE0, in VASP (280 atoms): 4,237 s on 32 vCPUs (AMD EPYC).", "rev-vdW-DF2 single point on a molecule in its crystal's shape, in VASP (35 atoms): 128 s on 16 vCPUs (AMD EPYC).", "a search of a molecule's shapes, with the learned potential OrbMol-v2 (35 atoms): 135 s on 8 vCPUs (AMD EPYC).", "rev-vdW-DF2 relaxation of a molecule in VASP, 2 runs (35 atoms): 648 to 1,286 s each on 16 vCPUs (Intel Xeon).", "single points on a molecule, up to r²SCAN+rVV10, in VASP (35 atoms): 360 s on 16 vCPUs (Intel Xeon).", "single points on a molecule, up to PBE0, in VASP (35 atoms): 291 s on 16 vCPUs (AMD EPYC)."]}